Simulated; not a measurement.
{"formula": "SrMg6Zn6", "space_group": "Immm", "property": "optical response and colour of a metal", "method": {"name": "r²SCAN", "program": "dft", "known_error": "In our tests on 21 metals, its reflectance near 633 nm missed the measured one by 4 percentage points in the median, but by 19 to 28 in copper, TiN and AuAl₂, and in an earlier test by 38 in VN."}, "notes": ["The spectrum is that of independent particles, without local fields or spin–orbit coupling. The free electrons' damping isn't calculated, but taken as 0.1 eV. The transitions between bands are smeared by 0.1 eV, and their lifetimes, which would smooth peaks and dips, are left out.", "A reflectance is a flat surface's at normal incidence, and the colour is that of its mirror reflection in daylight. They and ε are means over polarisations. The film is free-standing and has that mean ε, and the sunlight is AM1.5G. The sphere is far smaller than the wavelength, and a value for a range is a mean over photon energy.", "The lowest plasmon is taken as the first energy at which ε₁ rises through zero with an ε₂ under 2, or under 5 if that zero is sharp. The strongest peak of energy loss can lie far higher. Over 8 eV ε₁ often grazes zero, so the plasmon can be many eV wide, and another zero could have counted. Its energy hasn't been tested against measurement."], "structure": {"cell": {"a": 5.388, "b": 9.553, "c": 9.65}, "sites": [["Sr", "2a", 0, 0, 0], ["Mg", "4g", 0, 0.351, 0], ["Mg", "4h", 0, 0.2982, 0.5], ["Mg", "4i", 0, 0, 0.3477], ["Zn", "4j", 0.5, 0, 0.2251], ["Zn", "8k", 0.25, 0.25, 0.25]], "relaxed_in": "r²SCAN", "starting_structure": "a calculated one from the Alexandria database"}, "values": {"unscreened_plasma_energy_of_free_electrons_eV": 5.36, "least_unscreened_plasma_energy_over_polarisations_eV": 4.93, "polarisation_of_plasmon_and_onset": "along a", "lowest_plasmon_eV": 11.66, "interband_onset_eV": null, "reflectance_percent": {"450 nm": 79, "550 nm": 79, "633 nm": 80, "650 nm": 80}, "permittivity_at_633_nm": {"ε1": -26, "ε2": 21}, "interband_ε2": {"0.5 eV": 118, "0.75 eV": 76, "1 eV": 55, "1.25 eV": 44, "1.5 eV": 41, "2 eV": 19, "3 eV": 7.1, "5 eV": 2.1}, "plasmonic_quality_−ε1/ε2_at_633_nm": 1.3, "colour_CIELAB": {"L*": 91, "a*": 0, "b*": 0, "C*": 1}, "sunlight_absorbed_by_an_opaque_piece_percent": 21, "daylight_through_a_10_nm_film_percent": 19, "width_of_hyperbolic_range_eV": 0.0, "absorption_of_a_small_sphere_in_water_um2_per_um3": {"400 to 700 nm": 9.6, "700 to 1350 nm": 2.4}, "mean_interband_ε2_from_800_to_2500_nm": 62}, "ground_state": {"method": "r²SCAN", "program": "dft", "energy_above_hull_meV_per_atom": 11, "magnetic_order": "none"}, "notes_on_the_results": {"notes": ["The free electrons' plasma energy is 5.36 eV (6.1 along a, 5.0 along b and 4.9 along c). The plasmon is given for light polarised along a, where the crystal conducts best. With the transitions between bands, the lowest plasmon lies at 11.66 eV, where that polarisation's ε₁ rises through zero and ε₂, with the free electrons' part, is 0.32.", "For light polarised along a, the ε₂ of the transitions between bands is already over 1 at 0.3 eV, the lowest energy that is looked at, so no onset is given. A clear window, in which it stays under 1 just above the plasmon, is looked for only where the plasmon lies under 5 eV.", "At 633 nm, depending on the polarisation, it reflects 81% along a, 82% along b and 77% along c, a contrast of 6 points by the unrounded values.", "The absorption of a small sphere of it in water has no strong, clear peak between 0.5 and 5 eV, but rises to 193 μm² per μm³ by 5 eV. The sphere's plasmon needs ε₁ near −3.5 and a small ε₂."]}, "run_times": {"this_property": ["r²SCAN single point with independent-particle optics (13 atoms, 256 k-points, 128-point k-mesh for the optics, 150 bands, k·p interpolation between the k-points): 2.5 min on 4 vCPUs (AMD EPYC)."]}}